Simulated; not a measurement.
{"material": "amorphous SiO₂/largely crystalline HfO₂ with an oxide layer of 75% La and 25% Ba", "family": "dipole layers between amorphous silica and largely crystalline hafnia", "design": {"dopant": "La", "codopant": "Ba", "share": 25}, "added_cations_1e14_per_cm2": {"Ba": 1.81, "La": 5.44}, "method": "Learned potentials made this structure. NEP89 quenched the two films, and PET-MAD relaxed them, and then, with every mass set to 25 u, melted the middle of the stack at 5000 K, held it at 3200 K for 4.5 ps, cooled it to 1400 K in 9 ps and then to 100 K, and relaxed it. r²SCAN at 500 eV (PAW, Γ point, dipole correction) then relaxed it for up to 12 steps, towards 0.12 eV/Å. Atoms tagged 0 stayed where the potentials put them, and those tagged 2 moved as one body. The undoped stacks' and crystalline oxides' values were calculated beforehand in the DFT code, with the same PAW files. A threshold shift is the vacuum step of a blank, which is the same stack with a layer of HfO₂, less this stack's.", "check_against_measurements": "This method missed its check: for six elements, differences between mean shifts were 0.32 V off, where 0.25 was allowed and predicting no change gives 0.44. That supports a large change's direction, and not its size. The other quantities are unchecked. No measured shift was compared for Ba.", "limits": "There is no silicon channel, gate metal or fixed charge, and the layer was put at the interface by hand. The potentials have no explicit long-range electrostatics. PET-MAD's energies favour large dipoles more than r²SCAN's do, so it probably exaggerates differences between layers. The slab's free faces can set its gap. The melt's height is fixed by an assumed volume for each oxide, which the added thickness mostly repeats.", "note": "This is one small glass. Its step scatters from glass to glass by 0.6 to 1.2 V, depending on the layer, so only the mean of many is a prediction. A state's shares are as the DFT code divides it among the atoms, and another division would give other shares.", "zero_of_the_shifts": "The blank only adds HfO₂ to HfO₂, which should shift nothing, yet its vacuum step lies 0.26 ± 0.05 V from that of the stack with no layer, for an unknown cause. So the zero of these shifts is unsure by about that much, and those from the blank were mostly more negative than the measured ones.", "threshold_shift_of_all_cells_V": {"mean": -0.888, "standard_error": 0.074, "cells": 128, "mean_from_the_stack_with_no_layer": -0.624}, "r2SCAN": {"vacuum_step_hafnia_less_silica_eV": -1.129, "slab_gap_eV": 4.123, "highest_filled_state_shares": {"O": 0.94, "Si": 0.0, "Hf": 0.05, "La": 0.0, "Ba": 0.0}, "lowest_empty_state_shares": {"O": 0.39, "Si": 0.0, "Hf": 0.6, "La": 0.0, "Ba": 0.0}, "threshold_shift_V": 0.179, "largest_force_left_eV_per_angstrom": 0.094, "dopants": {"Ba": {"effective_coordination_number": 6.47, "oxygen_bond_angstrom": 2.791, "share_of_its_oxygens_on_Si": 0.57, "share_of_its_oxygens_on_Hf": 0.43}, "La": {"effective_coordination_number": 5.5, "oxygen_bond_angstrom": 2.445, "share_of_its_oxygens_on_Si": 0.62, "share_of_its_oxygens_on_Hf": 0.42}}, "Si_O_Si_bridges": 39, "oxygens_on_one_Si": 17, "O_O_bonds": 0}, "structure_from_the_learned_potentials": {"cell_angstrom": [10.5, 10.5, 29.0], "elements": "O O O O Si O O Si O O O Si O O Si O O Si O O O O O O O O O O Si O Si O Si O O Si O Si O O O O Si O Si O O Si O O Si Si Si O O Si O O O O O Si Si O Si Si O Si Si Si O O O O O O O O O O Hf Hf Hf Hf Hf O Hf O O Hf Hf O O O O O O O O Hf O O O Hf Hf O Hf O O Hf Hf O Hf O O Hf O O O O O O Hf O O Hf Hf Hf O O Hf Hf Hf O Hf O O O O O O O O O O O La La Ba O O La La O O O La O La O Ba O O", "tags": "0100001010110000100011001011011001110111011010101010100011111110001101102121212122212111221212222211221212211112222121111221121121112222111112211111111111111111111", "positions_angstrom": [[1.927, 1.31, 7.465], [8.067, 8.804, 12.471], [3.949, 4.829, 5.693], [0.362, 1.265, 5.344], [1.901, 1.433, 5.832], [4.692, 8.739, 5.209], [7.543, 5.636, 9.216], [2.369, 4.428, 5.823], [2.363, 4.348, 16.125], [0.579, 6.617, 7.267], [9.561, 1.493, 16.312], [2.669, 8.508, 13.444], [9.398, 4.539, 7.044], [5.057, 4.369, 7.894], [8.849, 8.543, 5.889], [2.846, 0.21, 5.317], [1.72, 1.767, 15.742], [0.757, 1.27, 8.581], [10.086, 7.746, 5.168], [2.122, 8.178, 5.688], [0.988, 2.049, 9.932], [0.949, 5.481, 18.252], [7.41, 8.107, 5.256], [7.438, 3.297, 8.27], [5.799, 4.044, 10.413], [5.612, 6.641, 6.503], [4.659, 8.05, 9.534], [3.153, 0.806, 10.69], [5.364, 5.053, 6.463], [9.03, 5.598, 11.467], [6.712, 1.472, 12.689], [6.166, 9.104, 7.327], [8.04, 3.655, 6.793], [1.352, 1.342, 12.478], [10.344, 5.025, 9.341], [9.557, 8.844, 8.869], [9.86, 1.13, 7.776], [2.156, 3.22, 14.946], [7.027, 3.015, 13.0], [0.908, 3.765, 14.056], [2.357, 2.89, 5.27], [8.357, 9.556, 9.776], [9.026, 5.923, 9.888], [6.804, 4.389, 5.982], [0.374, 0.099, 12.89], [1.598, 4.3, 7.279], [5.223, 6.732, 11.871], [5.981, 8.136, 6.02], [7.779, 0.765, 11.714], [1.528, 5.65, 5.069], [4.705, 0.362, 10.798], [9.491, 1.085, 6.189], [6.407, 4.349, 8.991], [8.904, 10.156, 5.738], [3.611, 9.394, 7.515], [0.962, 7.053, 5.75], [1.263, 9.346, 13.463], [10.158, 10.092, 11.528], [9.669, 7.419, 9.722], [0.384, 9.821, 8.836], [2.98, 8.086, 11.835], [8.555, 9.88, 11.36], [4.508, 8.01, 11.187], [8.875, 8.168, 7.463], [4.966, 9.235, 8.406], [0.256, 5.11, 7.782], [3.788, 9.335, 14.263], [0.535, 1.6, 16.86], [3.306, 9.262, 5.916], [2.094, 1.945, 11.18], [5.22, 0.101, 9.282], [8.444, 2.309, 5.969], [2.54, 6.606, 23.869], [4.182, 10.339, 18.318], [2.536, 1.357, 23.872], [0.815, 0.351, 17.946], [6.038, 9.046, 23.928], [9.692, 0.259, 20.191], [4.285, 1.396, 21.918], [5.984, 9.737, 16.504], [9.539, 5.235, 22.398], [4.288, 2.65, 23.502], [0.789, 7.898, 23.5], [9.492, 4.312, 18.356], [7.787, 7.899, 23.499], [7.092, 7.615, 14.964], [0.998, 6.654, 19.852], [2.385, 0.214, 20.23], [7.787, 1.399, 21.917], [0.788, 2.648, 23.5], [0.75, 1.68, 19.895], [2.539, 9.047, 23.931], [9.158, 8.51, 16.743], [0.79, 4.12, 22.112], [0.784, 1.398, 21.916], [2.538, 3.798, 23.929], [9.537, 6.603, 23.87], [7.785, 6.649, 21.915], [3.883, 2.422, 17.759], [2.367, 9.357, 18.563], [6.036, 6.606, 23.87], [9.538, 3.794, 23.923], [2.487, 8.383, 16.866], [2.54, 10.485, 22.403], [9.408, 9.599, 18.429], [6.038, 1.357, 23.872], [6.038, 5.235, 22.399], [9.704, 4.684, 16.34], [9.519, 5.739, 20.135], [7.618, 6.665, 19.735], [4.241, 1.554, 19.669], [7.788, 9.372, 22.112], [6.038, 10.486, 22.402], [9.539, 9.043, 23.923], [6.039, 3.797, 23.926], [7.705, 1.918, 19.69], [4.286, 6.647, 21.913], [5.677, 7.648, 18.808], [6.397, 0.757, 14.115], [2.515, 2.761, 19.887], [6.068, 5.52, 20.305], [4.288, 4.12, 22.112], [4.288, 7.897, 23.5], [7.78, 0.403, 18.264], [0.455, 8.389, 19.004], [7.788, 2.65, 23.5], [6.176, 9.597, 18.527], [8.417, 6.369, 15.905], [4.288, 9.37, 22.113], [2.57, 5.355, 20.281], [2.7, 3.982, 18.176], [4.322, 6.422, 19.744], [9.54, 10.485, 22.4], [0.792, 9.371, 22.113], [2.538, 5.235, 22.4], [7.788, 4.122, 22.111], [5.942, 0.124, 20.243], [7.544, 5.048, 14.696], [9.845, 6.748, 14.578], [0.707, 2.845, 17.942], [5.875, 2.632, 19.853], [9.538, 1.353, 23.872], [0.787, 6.646, 21.915], [9.636, 2.914, 20.023], [9.741, 0.612, 13.892], [3.589, 2.836, 14.286], [1.139, 6.55, 16.0], [8.074, 9.753, 15.013], [1.054, 5.614, 12.16], [7.95, 3.176, 18.166], [2.819, 7.835, 19.749], [4.809, 3.946, 12.36], [7.436, 6.63, 12.808], [2.473, 7.019, 14.111], [8.122, 5.961, 17.95], [2.709, 3.4, 11.453], [9.041, 3.187, 14.63], [7.977, 8.574, 19.37], [4.373, 0.675, 15.623], [5.074, 9.498, 11.605], [4.722, 7.282, 15.982], [5.334, 1.542, 11.742], [3.985, 5.502, 18.03]]}, "structure_after_r2SCAN": {"cell_angstrom": [10.5, 10.5, 29.0], "elements": "O O O O Si O O Si O O O Si O O Si O O Si O O O O O O O O O O Si O Si O Si O O Si O Si O O O O Si O Si O O Si O O Si Si Si O O Si O O O O O Si Si O Si Si O Si Si Si O O O O O O O O O O Hf Hf Hf Hf Hf O Hf O O Hf Hf O O O O O O O O Hf O O O Hf Hf O Hf O O Hf Hf O Hf O O Hf O O O O O O Hf O O Hf Hf Hf O O Hf Hf Hf O Hf O O O O O O O O O O O La La Ba O O La La O O O La O La O Ba O O", "tags": "0100001010110000100011001011011001110111011010101010100011111110001101102121212122212111221212222211221212211112222121111221121121112222111112211111111111111111111", "positions_angstrom": [[1.927, 1.31, 7.465], [8.088, 9.106, 12.375], [3.949, 4.829, 5.693], [0.362, 1.265, 5.344], [1.901, 1.433, 5.832], [4.692, 8.739, 5.209], [7.558, 5.689, 9.108], [2.369, 4.428, 5.823], [2.2, 4.595, 15.942], [0.579, 6.617, 7.267], [9.391, 1.837, 16.07], [2.522, 8.737, 13.305], [9.398, 4.539, 7.044], [5.057, 4.369, 7.894], [8.849, 8.543, 5.889], [2.846, 0.21, 5.317], [1.565, 2.026, 15.533], [0.757, 1.27, 8.581], [10.086, 7.746, 5.168], [2.122, 8.178, 5.688], [0.945, 2.167, 9.863], [0.778, 5.742, 18.035], [7.41, 8.107, 5.256], [7.438, 3.297, 8.27], [5.834, 4.211, 10.394], [5.612, 6.641, 6.503], [4.663, 8.08, 9.543], [3.099, 0.947, 10.54], [5.364, 5.053, 6.463], [8.971, 5.616, 11.421], [6.635, 1.666, 12.49], [6.166, 9.104, 7.327], [8.04, 3.655, 6.793], [1.399, 1.535, 12.408], [10.346, 5.077, 9.338], [9.56, 8.878, 8.847], [9.86, 1.13, 7.776], [2.032, 3.471, 14.761], [6.967, 3.194, 12.842], [0.835, 4.04, 13.824], [2.357, 2.89, 5.27], [8.347, 9.648, 9.671], [9.002, 5.957, 9.848], [6.804, 4.389, 5.982], [0.312, 0.363, 12.744], [1.598, 4.3, 7.279], [5.095, 6.896, 11.928], [5.981, 8.136, 6.02], [7.696, 1.0, 11.478], [1.528, 5.65, 5.069], [4.643, 0.495, 10.693], [9.491, 1.085, 6.189], [6.426, 4.393, 8.957], [8.904, 10.156, 5.738], [3.611, 9.394, 7.515], [0.962, 7.053, 5.75], [1.1, 9.538, 13.311], [10.13, 10.43, 11.338], [9.645, 7.47, 9.746], [0.412, 9.826, 8.813], [2.865, 8.298, 11.705], [8.538, 10.138, 11.213], [4.427, 8.162, 11.178], [8.875, 8.168, 7.463], [4.966, 9.235, 8.406], [0.256, 5.11, 7.782], [3.625, 9.588, 14.106], [0.361, 1.875, 16.638], [3.306, 9.262, 5.916], [2.093, 2.123, 11.071], [5.205, 0.144, 9.215], [8.444, 2.309, 5.969], [2.367, 6.865, 23.644], [4.009, 10.584, 18.085], [2.363, 1.616, 23.647], [0.619, 0.606, 17.702], [5.865, 9.305, 23.703], [9.512, 0.522, 19.977], [4.112, 1.655, 21.693], [5.846, 9.973, 16.303], [9.366, 5.494, 22.173], [4.115, 2.908, 23.277], [0.616, 8.157, 23.274], [9.315, 4.56, 18.15], [7.614, 8.158, 23.274], [6.955, 7.884, 14.776], [0.835, 6.911, 19.631], [2.21, 0.462, 20.005], [7.614, 1.658, 21.692], [0.615, 2.907, 23.275], [0.59, 1.939, 19.672], [2.366, 9.305, 23.706], [9.035, 8.717, 16.564], [0.617, 4.379, 21.886], [0.611, 1.656, 21.691], [2.366, 4.056, 23.704], [9.364, 6.862, 23.645], [7.612, 6.907, 21.69], [3.709, 2.676, 17.558], [2.19, 9.605, 18.337], [5.863, 6.864, 23.645], [9.365, 4.053, 23.698], [2.289, 8.6, 16.669], [2.368, 10.744, 22.178], [9.242, 9.831, 18.24], [5.865, 1.615, 23.647], [5.865, 5.494, 22.174], [9.537, 4.958, 16.131], [9.347, 5.988, 19.919], [7.442, 6.911, 19.518], [4.07, 1.797, 19.443], [7.615, 9.63, 21.887], [5.865, 10.744, 22.177], [9.366, 9.302, 23.698], [5.866, 4.056, 23.701], [7.551, 2.152, 19.467], [4.113, 6.905, 21.688], [5.515, 7.893, 18.585], [6.297, 0.95, 13.905], [2.344, 3.015, 19.687], [5.894, 5.772, 20.089], [4.115, 4.378, 21.887], [4.115, 8.156, 23.275], [7.632, 0.642, 18.036], [0.289, 8.663, 18.846], [7.616, 2.908, 23.275], [6.014, 9.838, 18.311], [8.233, 6.608, 15.712], [4.115, 9.628, 21.888], [2.405, 5.606, 20.054], [2.535, 4.245, 17.982], [4.157, 6.675, 19.516], [9.367, 10.743, 22.175], [0.619, 9.63, 21.888], [2.366, 5.493, 22.174], [7.615, 4.38, 21.886], [5.764, 0.355, 20.024], [7.347, 5.317, 14.475], [9.632, 6.973, 14.328], [0.546, 3.104, 17.731], [5.714, 2.85, 19.633], [9.366, 1.611, 23.647], [0.614, 6.904, 21.69], [9.481, 3.174, 19.81], [9.651, 0.9, 13.694], [3.493, 3.095, 14.155], [0.938, 6.79, 15.776], [7.967, 10.018, 14.833], [1.049, 5.864, 11.914], [7.77, 3.43, 17.969], [2.656, 8.08, 19.508], [4.772, 4.194, 12.3], [7.436, 6.923, 12.647], [2.353, 7.243, 13.956], [7.939, 6.197, 17.746], [2.71, 3.582, 11.299], [8.944, 3.481, 14.33], [7.803, 8.817, 19.168], [4.254, 0.944, 15.43], [4.994, 9.653, 11.557], [4.572, 7.529, 15.768], [5.252, 1.723, 11.575], [3.838, 5.746, 17.814]]}, "run_times": ["melt and quench of 2 cells with the learned potential PET-MAD, 64 runs (163 atoms): 2,052 to 6,384 s each on 4 vCPUs (AMD EPYC, Intel Xeon).", "r²SCAN relaxation, 128 runs (163 atoms): 150 to 1,364 s each on 16 vCPUs (AMD EPYC, Intel Xeon).", "HSE06 single point, 4 runs (163 atoms): 572 to 714 s each on 16 vCPUs (AMD EPYC)."]}